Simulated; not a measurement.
{"step": "AlH2F* → AlH2* + F*", "face": "RuAl(110)", "about": "Part of a network of reactions for the thermal atomic layer deposition of RuAl on itself. The slab was cut from the crystal at rev-vdW-DF2's lattice (a = 2.993 Å), and is 6.3 Å thick, with its lowest 50% of atoms held and Al and Ru outermost. In rev-vdW-DF2 its surface energy is 42% above that of the lowest face that was tried, (100), at chemical potentials midway between those of the film's equilibria with its two neighbouring solids. In rev-vdW-DF2's tests of this slab with Cl, CO and an adatom, a finer k-mesh than the energies' moved an energy of adsorption by up to 0.007 eV (0.4%), a wider cell (where the site was the same) by 0.01 eV (0.6%), and more held layers by 0.05 eV (2.7%), where the percentages are of those energies' mean size. The clean slab has no moment in rev-vdW-DF2, but r²SCAN+rVV10 has a magnetic state that is 1 meV an atom lower, which isn't used.", "method": "Plane-wave PAW DFT in our DFT code. rev-vdW-DF2 made the structures and vibrations, from starts that learned potentials proposed, and r²SCAN+rVV10, optB88-vdW and RPBE are single points on those structures. optB88-vdW is close kin to rev-vdW-DF2, so their agreement shows little, and RPBE has no dispersion, so it binds large fragments too weakly. A star marks what is adsorbed. Each fragment is alone in its cell on a clean face, where a film that grows is crowded and rough. Energies are electronic, with no zero-point energy unless they say so. The slab is Al32Ru32, with its lowest 32 atoms held, in a cell of 1.01 nm² by 22.5 Å, with a dipole correction. Its k-mesh is 2×2 shifted for structures and 3×3 for energies, which are extrapolated from a Gaussian smearing of 0.2 eV. Each energy had a search for lower electronic states. rev-vdW-DF2's also tested for a magnet, and the other methods have spin only where it found one. Wavenumbers are with the slab held still, so by the reduced mass the stretch of a bond to one of its atoms is too low, by up to about half where that atom is much the lighter. Reactants and products are each at their lowest found, and apart, from runs that aren't among those timed here. Free molecules and solids were relaxed in rev-vdW-DF2 too, in cells and meshes of their own, and each method has one cutoff for them and the slab. Atoms count as bonded within 1.22 times the sum of their covalent radii plus 0.1 Å, and hollows of different stacking aren't told apart.", "search": "The learned potential PET-MAD began 18 scans and 40 guesses with the bonds half made, and refined the lowest, which it also tried at 24 other places. Another learned potential climbed from 32 copies of the lowest tops. DFT tried 2 of the lowest paths, and a lower one may exist. Moves between sites and conformers are taken to be faster than the step. One calculator jumped between all these structures, which is the likely cause of any warning on its trajectory's energy.", "known_errors": ["Against 15 barriers of small molecules on Ru, Rh, Ir and NiAl, derived from measurements (three are those of functionals that match molecular beams, one of them RPBE), the mean absolute error was 0.41 eV (46% of the mean size) in rev-vdW-DF2, 0.50 (55%) in r²SCAN+rVV10, 0.35 (39%) in optB88-vdW and 0.16 (18%) in RPBE. On average rev-vdW-DF2 put the 7 from the gas 0.56 eV (77%) too low, the 5 splittings on the surface 0.29 eV (31%) too low and the 3 recombinations 0.28 eV (22%) too high. In rev-vdW-DF2, 29 differences between them of over 0.2 eV (0.87 on average) were 58% off, and 86% had the right sign. So rev-vdW-DF2 missed our pass mark (0.2 eV and 25%, with differences under 50% off and 85% right in sign). RPBE met it. Trends between faces are barely tested. No measured case had a halogen, a precursor or a large ligand, or was on Mo or a silicide.", "In all 26 whole reactions that were checked against tabulated enthalpies (of metal halides, carbonyls and RuO₄), all four methods put the way from the gaseous precursor to the film too far uphill, by a mean 1.6 to 1.9 eV a molecule (47% to 57% of the mean size). Their spread doesn't show this error, and how it's shared among the steps is unknown.", "A random 162 steps were searched again on PET-MAD alone, about three times as hard and from another seed. In rev-vdW-DF2 its top was over 0.1 eV lower (about 14% of a typical barrier) in 24, and that much higher in 11. Only 10 of the lower ones were converged saddles that lead to the products, and those were at most 0.5 eV lower.", "As a test of the program alone, VASP made r²SCAN+rVV10 single points on the same structures for 1099 steps of smaller fragments without spin. Its barriers differed from our DFT code's by a mean 0.004 eV (0.6% of their mean size), and by at most 0.03."], "outcome": "The top is a saddle that was converged on DFT's forces, with a negative curvature along its mode. DFT relaxations from its two sides gave the structures before and after it. Those could stop at 0.05 eV/Å, so either may be a shelf and no true minimum.", "top_above_the_reactants_eV": {"rev-vdW-DF2": 1.48, "r²SCAN+rVV10": 1.59, "optB88-vdW": 1.39, "RPBE": 1.63, "range": "0.24 eV, 16% of their mean size (0.20 eV without RPBE)"}, "top_above_the_free_molecule_eV": {"rev-vdW-DF2": -2.3, "r²SCAN+rVV10": -2.71, "optB88-vdW": -2.21, "RPBE": -1.65, "range": "1.06 eV, 48% of their mean size (0.50 eV without RPBE)", "signs": "agree"}, "reaction_energy_eV": {"rev-vdW-DF2": 1.52, "r²SCAN+rVV10": 1.71, "optB88-vdW": 1.44, "RPBE": 1.71, "range": "0.27 eV, 17% of their mean size (0.27 eV without RPBE)", "signs": "agree"}, "rates": {"about": "By transition-state theory, at kT/h over the highest in free energy of the top and the two sides, with no tunnelling, diffusion or count of equivalent paths. Where two fragments meet, a constant is per site, and is to be multiplied by both coverages. The adsorbate's atoms vibrate harmonically on a rigid slab, with imaginary modes and those under 50 cm⁻¹ raised to that, which understates the entropy of what is loosely bound.", "°C": [200, 300, 400], "forward": {"rev-vdW-DF2_zero_point_change_to_the_top_eV": -0.02, "rev-vdW-DF2_prefactor_over_the_top_at_300_°C_per_s": "2.3e+12", "log10_rate_constant_per_s": {"rev-vdW-DF2": [-3.2, -0.5, 1.4], "r²SCAN+rVV10": [-5.2, -2.0, 0.3], "optB88-vdW": [-2.3, 0.3, 2.1], "RPBE": [-5.2, -1.9, 0.3], "range": [2.9, 2.3, 1.8], "range_without_RPBE": [2.9, 2.3, 1.8]}}, "backward": {"rev-vdW-DF2_zero_point_change_to_the_top_eV": 0.0, "rev-vdW-DF2_prefactor_over_the_top_at_300_°C_per_s": "3.1e+12", "log10_rate_constant_per_s": {"rev-vdW-DF2": [13.0, 12.9, 12.8], "r²SCAN+rVV10": [13.0, 13.1, 13.1], "optB88-vdW": [13.0, 13.0, 12.9], "RPBE": [13.0, 13.1, 13.1], "range": [0.0, 0.2, 0.3], "range_without_RPBE": [0.0, 0.2, 0.3]}}, "from_the_gas": {"about": "Of an ideal gas that is trapped at every collision, and then either leaves or takes this step, on 15 sites a nm².", "collisions_per_site_and_s_at_10_Pa": [12000.0, 11000.0, 9800.0], "log10_chance_per_collision": {"rev-vdW-DF2": [0.0, 0.0, 0.0], "r²SCAN+rVV10": [0.0, 0.0, 0.0], "optB88-vdW": [0.0, 0.0, 0.0], "RPBE": [0.0, 0.0, 0.0], "range": [0.0, 0.0, 0.0], "range_without_RPBE": [0.0, 0.0, 0.0]}}}, "in_rev-vdW-DF2": {"apart": {"AlH2F*": "Al to 2 Al and 2 Ru; H to 1 Ru (×2)", "AlH2*": "Al to 2 Al and 2 Ru; H to 1 Ru", "F*": "F to 2 Al"}, "along_the_path": {"before": {"eV_against_the_top_on_the_structures_mesh": -0.44, "parting_Al1–F2_Å": 1.83, "bonded": "Al to 2 Al and 2 Ru; F to 1 Al; H to 1 Ru"}, "top": {"eV_against_the_top_on_the_structures_mesh": 0.0, "parting_Al1–F2_Å": 2.79, "bonded": "Al to 2 Al and 2 Ru; F to 1 Al; H to 1 Ru"}, "after": {"eV_against_the_top_on_the_structures_mesh": 0.0, "parting_Al1–F2_Å": 3.03, "bonded": "Al to 2 Al and 2 Ru; F to 1 Al; H to 1 Ru"}}, "at_the_top": {"bonds_to_the_slab_Å": {"Al1–Ru(s)": [2.46, 2.5], "Al1–Al(s)": [2.78, 2.88], "F2–Al(s)": [1.78], "H4–Ru(s)": [1.67]}, "own_bonds_Å": {"Al1–H3": 1.59, "Al1–H4": 1.96}, "bader_charge_e": -0.05, "bader_charges_e": {"Al1": 1.86, "F2": -0.87, "H3": -0.68, "H4": -0.36}, "work_function_eV": {"clean": 4.91, "with_it": 5.16}, "d_band_centre_of_the_bonded_atoms_when_clean_eV": -0.83, "largest_move_of_a_slab_atom_Å": 0.13, "wavenumbers_cm-1": "70i 83 144 187 275 308 418 450 460 687 1737 1884", "structure_Å": "Al1 0.00 0.00 1.94; F2 2.18 -1.72 1.63; H3 0.05 0.20 3.51; H4 -0.93 -1.70 1.68; Al(s) -1.72 1.22 -0.02; Al(s) 1.64 -1.16 0.02; Ru(s) -0.95 -1.27 0.06; Ru(s) 0.90 1.32 0.01"}}, "notes": ["No barrier was sought between the gas and its adsorbed state.", "In rev-vdW-DF2, r²SCAN+rVV10, optB88-vdW, RPBE the top lies below the reactants or the products, so the barrier is only the rise to the higher of those."], "run_times": ["a search for a fragment's poses with the learned potential PET-MAD (68 atoms): 202 s on 16 vCPUs (Intel Xeon).", "a search for a step's saddles with the learned potential PET-MAD (68 atoms): 720 s on 16 vCPUs (Intel Xeon).", "rev-vdW-DF2 search for a saddle and its ends in our DFT code, with the learned potential PET-MAD choosing the steps (68 atoms): 291 s on 16 vCPUs (AMD EPYC).", "rev-vdW-DF2 relaxation of a slab in our DFT code (64 atoms): 22 s on 16 vCPUs (AMD EPYC).", "rev-vdW-DF2 single point on a slab in our DFT code, with a search for lower electronic states, 3 runs (64 to 68 atoms): 40 to 566 s each on 16 vCPUs (Intel Xeon).", "r²SCAN+rVV10 single point on a slab in our DFT code, with a search for lower electronic states, 2 runs (64 to 68 atoms): 60 to 175 s each on 16 vCPUs (AMD EPYC, Intel Xeon).", "optB88-vdW single point on a slab in our DFT code, with a search for lower electronic states, 2 runs (64 to 68 atoms): 23 to 61 s each on 16 vCPUs (AMD EPYC, Intel Xeon).", "RPBE single point on a slab in our DFT code, with a search for lower electronic states, 2 runs (64 to 68 atoms): 22 to 23 s each on 16 vCPUs (AMD EPYC, Intel Xeon).", "searches for saddles and their ends with a learned potential, and not DFT (68 atoms): 16 s on one shared H100.", "rev-vdW-DF2 force constants of an adsorbate by finite differences in our DFT code (68 atoms): 176 s on 16 vCPUs (AMD EPYC)."]}